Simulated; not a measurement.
{"formula": "Tl2Mn3Cl8", "space_group": "C2/m", "property": "orbital make-up of the electronic states", "method": {"name": "r²SCAN+U+rVV10 (U = 1.7 eV on Mn), with Löwdin's projections of the states", "program": "our DFT code", "known_error": "In our tests on eleven compounds of Cr to Ni, VASP's U, which acts on other orbitals than our DFT code's, gave the d states 1 to 9 points more of the valence edge, in one made the lowest empty state another band's, and moved the d states' centre up by up to 0.4 eV and the anion's p down by up to 0.6 in the five where those were compared, while another choice of orbitals often changes a share by 10 to 60% of itself."}, "notes": ["Our DFT code projects the states on free atoms' orbitals, made orthogonal by Löwdin's method, and our own script averages over energy, so counts and shares are approximate.", "A shell's centre is the mean energy of the middle 80% of its filled states, over all its element's atoms, and its marks are the means around their 10% and 90% points. Its count includes its share of the bonds, so a formally empty shell has one too.", "Energies are from the valence-band top, and states are counted down to −12 eV, or −17 for Tl 6s, Tl 6p and Cl 3p. A shell may have gaps between its marks, so its centre is a mean and needn't be a level. Weight in a distant band can pull a mark far out, and the centre too.", "The U lowers the filled states of the shell that it acts on and raises the empty ones, so these figures depend on its size.", "The shares of the highest filled and the lowest empty state are means over any states that are degenerate with them. Those within 0.3 eV can differ, since a flatter band nearby can outweigh that state.", "The rest of the states lies in shells that aren't named, such as most elements' outer s, or in no orbital, as between the atoms. Most metals' empty p shells aren't projected on, so their neighbours' counts and shares take in part of that weight.", "These states are calculated without spin–orbit coupling, which would split Tl 6p.", "The remaining notes are on the crystal's structure and ground state.", "In our tests on five chlorides and bromides, the gap in r²SCAN with a U was up to 1.5 eV too narrow.", "With spin–orbit coupling a gap in r²SCAN+U+rVV10 is usually too narrow, so it needn't be nearer the real one than the gap without.", "r²SCAN+U+rVV10 can choose the wrong magnetic order, or give one to a crystal that really has none."], "values": {"filled_shells": {"Tl 6s": {"electrons_per_atom": 2.0, "centre_eV": -3.27, "lower_mark_eV": -5.0, "upper_mark_eV": -0.6}, "Tl 6p": {"electrons_per_atom": 0.7, "centre_eV": null, "lower_mark_eV": null, "upper_mark_eV": -1.3}, "Mn 3d": {"electrons_per_atom": 5.2, "centre_eV": -2.89, "lower_mark_eV": -4.2, "upper_mark_eV": -0.7}, "Cl 3p": {"electrons_per_atom": 5.6, "centre_eV": -2.51, "lower_mark_eV": -4.3, "upper_mark_eV": -0.9}}, "shares_within_0.3_eV_of_the_valence_band_top_percent": {"Cl 3p": 61, "Mn 3d": 29, "Tl 6s": 7, "Tl 6p": 1, "the rest": 1}, "shares_within_0.3_eV_of_the_conduction_band_bottom_percent": {"Mn 3d": 45, "Tl 6p": 41, "Cl 3p": 4, "the rest": 10}, "shares_of_the_highest_filled_state_percent": {"Cl 3p": 62, "Mn 3d": 26, "Tl 6s": 11, "Tl 6p": 1, "the rest": 1}, "shares_of_the_lowest_empty_state_percent": {"Tl 6p": 54, "Mn 3d": 33, "Cl 3p": 4, "the rest": 9}}, "structure": {"cell": {"a": 15.258, "b": 7.496, "c": 6.521, "beta": 107.13}, "sites": [["Tl", "4i", 0.2649, 0, 0.8342], ["Mn", "2a", 0, 0, 0], ["Mn", "4h", 0, 0.2605, 0.5], ["Cl", "4i", 0.0962, 0, 0.3976], ["Cl", "4i", 0.394, 0, 0.5497], ["Cl", "8j", 0.0938, 0.2355, 0.8888]], "relaxed_in": "r²SCAN+U+rVV10 (U = 1.7 eV on Mn)", "starting_structure": "a calculated one from the Alexandria database"}, "ground_state": {"method": "r²SCAN+U+rVV10", "program": "our DFT code", "energy_above_hull_meV_per_atom": 40, "magnetic_order": "antiferromagnetic"}, "notes_on_the_results": {"notes": ["Part of Tl 6p lies far down, among the s bands, which pull its lower mark down to −14.8 eV, and can pull its centre too, which comes out at −5.44 eV, so neither is given as a value."]}, "run_times": {"this_property": ["Our DFT code, r²SCAN+U+rVV10 single point with density of states (26 atoms, 36 k-points, 315-point k-mesh for the density of states, spin-polarised): 5.6 min on 16 vCPUs (Intel Xeon)."]}}